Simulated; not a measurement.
{"material": "amorphous Al₀.₅Si₀.₅O₁.₅N₀.₁₇ on GaN", "family": "amorphous insulators on GaN and silicon carbide", "design": {"channel": "GaN", "host": "Al", "guest": "Si", "share": 0.5, "nitrogen": 0.1}, "what": "one periodic stack of amorphous Al₀.₅Si₀.₅O₁.₅N₀.₁₇ and GaN(0001), with two interfaces", "formula": "Al24Ga120H18N128O81Si24", "method": "Quenched from the melt with the learned potential PET-MAD, and partly relaxed in r²SCAN with the channel's inner planes held. The barriers use this stack's line-up, HSE06 edges for the channel, and dielectric-dependent PBE0 edges for the vibrating glass. The channel is two mirrored halves, whose backs are capped with hydrogen and face each other across a gap.", "check_against_measurements": {"summary": "Barriers for holes were compared with 18 photoemission values from three groups, mostly of simple oxides on GaN. A change of insulator within one group's values was 0.63 eV off, against 1.03 eV for predicting no change, but among the metal oxides alone it was hardly better than predicting no change. Barriers for electrons failed the same check (1.6 eV off, no better than no change), and oxynitrides, the interface's own dipole and the other properties are unchecked.", "properties": {"barrier for holes": {"bar": "missed, with an error in a change of 0.63 eV, where 0.5 was allowed and predicting no change gives 1.03", "least_change_taken_as_resolved": "0.65 eV"}}, "failed": {"barrier for electrons": "an error in a change of 1.63 eV, against a bar of 0.50 and 1.60 for predicting no change"}}, "known_limit": "Against 12 measured cases on GaN and SiC, ten of this method's conduction edges were within about 0.8 eV, as often high as low. MgO's was about 3 eV too low, and that of an oxide of Al and Ti 1.5 eV too high. So a change in the barrier for electrons between insulators was no better than predicting none.", "caveats": ["By our own rule, a cell is partly crystallised if its cations' strongest Bragg peak is over half a perfect crystal's. Glassy ones have 0.15 to 0.4 of it, and some lie between.", "The hybrid's gaps of these glasses can miss those of real films by about 2 eV either way. Silica's is 9.9 eV against a measured 8.9 (Afanas'ev and Stesmans, 2000), and MgO's barriers on GaN are 2.3 eV for holes and 0.1 for electrons, against a measured 1.2 and 2.8 (Supardan and colleagues, 2019)."], "against_photoemission": "This very pair wasn't compared. In the check's Al₂O₃ on GaN, the insulator's conduction edge over the channel's valence edge is 0.13 eV above the median of 3 series of measurements (whose values span 0.8 eV), and the barrier for holes is within 0.1 eV of the median of 2 series of measurements (whose values span 0.8 eV). In the check's Al₀.₆₄Ti₀.₃₆O₁.₆₈ on GaN, the insulator's conduction edge over the channel's valence edge is 1.55 eV above one group's measured value, and the barrier for holes is 0.66 eV above one group's measured value. In the check's SiO₂ on GaN, the barrier for holes is within 0.1 eV of the median of 2 series of measurements (whose values span 1.2 eV). Nitrogen moves the valence edge, and this design may miss by another amount.", "quench_ps": 13.8, "partly_crystallised": false, "strongest_bragg_peak_of_the_cations": 0.203, "barriers_ev": {"electrons": 3.355, "holes": 0.985}, "r2scan_gap_at_one_k_point_ev": 0.924, "largest_force_left_ev_angstrom": 0.091, "structure_from_learned_potential": {"lattice_angstrom": [[9.567, 5.524, 0.0], [-9.567, 5.524, 0.0], [0.0, 0.0, 47.917]], "sites_fractional": [["Ga", 0.994, 0.5015, 0.5821], ["Ga", 0.1624, 0.8357, 0.5825], ["Ga", 0.9958, 0.0057, 0.5835], ["Ga", 0.1679, 0.3426, 0.5842], ["Ga", 0.3266, 0.6673, 0.5863], ["Ga", 0.3295, 0.1662, 0.5838], ["Ga", 0.4921, 0.4951, 0.5836], ["Ga", 0.6635, 0.834, 0.5887], ["Ga", 0.4906, 0.9939, 0.5865], ["Ga", 0.6619, 0.3342, 0.5833], ["Ga", 0.8317, 0.6664, 0.5873], ["Ga", 0.8294, 0.1671, 0.5849], ["N", 0.1625, 0.6685, 0.5712], ["N", 0.3303, 0.0002, 0.5711], ["N", 0.1628, 0.1715, 0.5721], ["N", 0.3316, 0.5072, 0.5707], ["N", 0.4974, 0.8311, 0.5731], ["N", 0.4952, 0.3313, 0.5701], ["N", 0.6641, 0.6661, 0.5747], ["N", 0.8267, 0.9984, 0.5716], ["N", 0.6594, 0.1628, 0.5732], ["N", 0.8284, 0.5037, 0.5709], ["N", 0.9938, 0.836, 0.5722], ["N", 0.9959, 0.3343, 0.5709], ["Ga", 0.1672, 0.6668, 0.5307], ["Ga", 0.334, 0.0005, 0.5308], ["Ga", 0.1663, 0.1676, 0.5311], ["Ga", 0.333, 0.5014, 0.5308], ["Ga", 0.5001, 0.8327, 0.5321], ["Ga", 0.4994, 0.3332, 0.5304], ["Ga", 0.6669, 0.6673, 0.5324], ["Ga", 0.8317, 0.9993, 0.5313], ["Ga", 0.6655, 0.1656, 0.5317], ["Ga", 0.8326, 0.5011, 0.5306], ["Ga", 0.9985, 0.8331, 0.5311], ["Ga", 0.9995, 0.3328, 0.5308], ["N", 0.0, 0.5, 0.518], ["N", 0.1667, 0.8333, 0.518], ["N", 0.0, 0.0, 0.518], ["N", 0.1667, 0.3333, 0.518], ["N", 0.3333, 0.6667, 0.518], ["N", 0.3333, 0.1667, 0.518], ["N", 0.5, 0.5, 0.518], ["N", 0.6667, 0.8333, 0.518], ["N", 0.5, 0.0, 0.518], ["N", 0.6667, 0.3333, 0.518], ["N", 0.8333, 0.6667, 0.518], ["N", 0.8333, 0.1667, 0.518], ["Ga", 0.0, 0.5, 0.4771], ["Ga", 0.1667, 0.8333, 0.4771], ["Ga", 0.0, 0.0, 0.4771], ["Ga", 0.1667, 0.3333, 0.4771], ["Ga", 0.3333, 0.6667, 0.4771], ["Ga", 0.3333, 0.1667, 0.4771], ["Ga", 0.5, 0.5, 0.4771], ["Ga", 0.6667, 0.8333, 0.4771], ["Ga", 0.5, 0.0, 0.4771], ["Ga", 0.6667, 0.3333, 0.4771], ["Ga", 0.8333, 0.6667, 0.4771], ["Ga", 0.8333, 0.1667, 0.4771], ["N", 0.1667, 0.6667, 0.4638], ["N", 0.3333, 1.0, 0.4638], ["N", 0.1667, 0.1667, 0.4638], ["N", 0.3333, 0.5, 0.4638], ["N", 0.5, 0.8333, 0.4638], ["N", 0.5, 0.3333, 0.4638], ["N", 0.6667, 0.6667, 0.4638], ["N", 0.8333, 1.0, 0.4638], ["N", 0.6667, 0.1667, 0.4638], ["N", 0.8333, 0.5, 0.4638], ["N", 0.0, 0.8333, 0.4638], ["N", 1.0, 0.3333, 0.4638], ["Ga", 0.1667, 0.6667, 0.4229], ["Ga", 0.3333, 1.0, 0.4229], ["Ga", 0.1667, 0.1667, 0.4229], ["Ga", 0.3333, 0.5, 0.4229], ["Ga", 0.5, 0.8333, 0.4229], ["Ga", 0.5, 0.3333, 0.4229], ["Ga", 0.6667, 0.6667, 0.4229], ["Ga", 0.8333, 1.0, 0.4229], ["Ga", 0.6667, 0.1667, 0.4229], ["Ga", 0.8333, 0.5, 0.4229], ["Ga", 0.0, 0.8333, 0.4229], ["Ga", 1.0, 0.3333, 0.4229], ["N", 0.0, 0.5, 0.4096], ["N", 0.1667, 0.8333, 0.4096], ["N", 0.0, 0.0, 0.4096], ["N", 0.1667, 0.3333, 0.4096], ["N", 0.3333, 0.6667, 0.4096], ["N", 0.3333, 0.1667, 0.4096], ["N", 0.5, 0.5, 0.4096], ["N", 0.6667, 0.8333, 0.4096], ["N", 0.5, 0.0, 0.4096], ["N", 0.6667, 0.3333, 0.4096], ["N", 0.8333, 0.6667, 0.4096], ["N", 0.8333, 0.1667, 0.4096], ["Ga", 0.0, 0.5, 0.3687], ["Ga", 0.1667, 0.8333, 0.3687], ["Ga", 0.0, 0.0, 0.3687], ["Ga", 0.1667, 0.3333, 0.3687], ["Ga", 0.3333, 0.6667, 0.3687], ["Ga", 0.3333, 0.1667, 0.3687], ["Ga", 0.5, 0.5, 0.3687], ["Ga", 0.6667, 0.8333, 0.3687], ["Ga", 0.5, 0.0, 0.3687], ["Ga", 0.6667, 0.3333, 0.3687], ["Ga", 0.8333, 0.6667, 0.3687], ["Ga", 0.8333, 0.1667, 0.3687], ["N", 0.1667, 0.6667, 0.3554], ["N", 0.3333, 1.0, 0.3554], ["N", 0.1667, 0.1667, 0.3554], ["N", 0.3333, 0.5, 0.3554], ["N", 0.5, 0.8333, 0.3554], ["N", 0.5, 0.3333, 0.3554], ["N", 0.6667, 0.6667, 0.3554], ["N", 0.8333, 1.0, 0.3554], ["N", 0.6667, 0.1667, 0.3554], ["N", 0.8333, 0.5, 0.3554], ["N", 0.0, 0.8333, 0.3554], ["N", 1.0, 0.3333, 0.3554], ["H", 0.3333, 1.0, 0.3341], ["H", 0.1667, 0.1667, 0.3341], ["H", 0.3333, 0.5, 0.3341], ["H", 0.5, 0.8333, 0.3341], ["H", 0.6667, 0.6667, 0.3341], ["H", 0.6667, 0.1667, 0.3341], ["H", 0.8333, 0.5, 0.3341], ["H", 0.0, 0.8333, 0.3341], ["H", 1.0, 0.3333, 0.3341], ["Ga", 0.0034, 0.4946, 0.0011], ["Ga", 0.1757, 0.835, 0.9987], ["Ga", 0.9967, 0.9986, 0.0044], ["Ga", 0.1678, 0.3322, 0.999], ["Ga", 0.3387, 0.6654, 0.0055], ["Ga", 0.3323, 0.1593, 0.9971], ["Ga", 0.509, 0.5167, 0.9973], ["Ga", 0.6741, 0.8374, 0.9971], ["Ga", 0.5038, 0.0001, 0.0013], ["Ga", 0.6677, 0.3352, 0.0051], ["Ga", 0.8291, 0.6655, 0.9987], ["Ga", 0.8386, 0.1674, 0.9986], ["N", 0.1689, 0.665, 0.0135], ["N", 0.3376, 0.9981, 0.0142], ["N", 0.1686, 0.1652, 0.0125], ["N", 0.335, 0.4965, 0.0134], ["N", 0.5055, 0.8317, 0.0137], ["N", 0.4989, 0.3374, 0.0101], ["N", 0.6721, 0.6732, 0.015], ["N", 0.8337, 0.0026, 0.0147], ["N", 0.6727, 0.171, 0.0136], ["N", 0.8379, 0.5018, 0.0127], ["N", 0.0035, 0.8316, 0.0112], ["N", 0.0022, 0.3312, 0.0145], ["Ga", 0.1664, 0.6667, 0.0547], ["Ga", 0.3339, 0.9998, 0.0542], ["Ga", 0.1678, 0.1675, 0.054], ["Ga", 0.3336, 0.4982, 0.0544], ["Ga", 0.5026, 0.8339, 0.0546], ["Ga", 0.4981, 0.3342, 0.0534], ["Ga", 0.667, 0.6681, 0.0542], ["Ga", 0.8319, 0.9999, 0.0548], ["Ga", 0.6682, 0.1665, 0.0546], ["Ga", 0.8349, 0.5016, 0.0545], ["Ga", 0.0002, 0.832, 0.0538], ["Ga", 1.0, 0.3322, 0.0543], ["N", 0.0, 0.5, 0.0676], ["N", 0.1667, 0.8333, 0.0676], ["N", 0.0, 0.0, 0.0676], ["N", 0.1667, 0.3333, 0.0676], ["N", 0.3333, 0.6667, 0.0676], ["N", 0.3333, 0.1667, 0.0676], ["N", 0.5, 0.5, 0.0676], ["N", 0.6667, 0.8333, 0.0676], ["N", 0.5, 0.0, 0.0676], ["N", 0.6667, 0.3333, 0.0676], ["N", 0.8333, 0.6667, 0.0676], ["N", 0.8333, 0.1667, 0.0676], ["Ga", 0.0, 0.5, 0.1084], ["Ga", 0.1667, 0.8333, 0.1084], ["Ga", 0.0, 0.0, 0.1084], ["Ga", 0.1667, 0.3333, 0.1084], ["Ga", 0.3333, 0.6667, 0.1084], ["Ga", 0.3333, 0.1667, 0.1084], ["Ga", 0.5, 0.5, 0.1084], ["Ga", 0.6667, 0.8333, 0.1084], ["Ga", 0.5, 0.0, 0.1084], ["Ga", 0.6667, 0.3333, 0.1084], ["Ga", 0.8333, 0.6667, 0.1084], ["Ga", 0.8333, 0.1667, 0.1084], ["N", 0.1667, 0.6667, 0.1218], ["N", 0.3333, 1.0, 0.1218], ["N", 0.1667, 0.1667, 0.1218], ["N", 0.3333, 0.5, 0.1218], ["N", 0.5, 0.8333, 0.1218], ["N", 0.5, 0.3333, 0.1218], ["N", 0.6667, 0.6667, 0.1218], ["N", 0.8333, 1.0, 0.1218], ["N", 0.6667, 0.1667, 0.1218], ["N", 0.8333, 0.5, 0.1218], ["N", 0.0, 0.8333, 0.1218], ["N", 1.0, 0.3333, 0.1218], ["Ga", 0.1667, 0.6667, 0.1626], ["Ga", 0.3333, 1.0, 0.1626], ["Ga", 0.1667, 0.1667, 0.1626], ["Ga", 0.3333, 0.5, 0.1626], ["Ga", 0.5, 0.8333, 0.1626], ["Ga", 0.5, 0.3333, 0.1626], ["Ga", 0.6667, 0.6667, 0.1626], ["Ga", 0.8333, 1.0, 0.1626], ["Ga", 0.6667, 0.1667, 0.1626], ["Ga", 0.8333, 0.5, 0.1626], ["Ga", 0.0, 0.8333, 0.1626], ["Ga", 1.0, 0.3333, 0.1626], ["N", 0.0, 0.5, 0.176], ["N", 0.1667, 0.8333, 0.176], ["N", 0.0, 0.0, 0.176], ["N", 0.1667, 0.3333, 0.176], ["N", 0.3333, 0.6667, 0.176], ["N", 0.3333, 0.1667, 0.176], ["N", 0.5, 0.5, 0.176], ["N", 0.6667, 0.8333, 0.176], ["N", 0.5, 0.0, 0.176], ["N", 0.6667, 0.3333, 0.176], ["N", 0.8333, 0.6667, 0.176], ["N", 0.8333, 0.1667, 0.176], ["Ga", 0.0, 0.5, 0.2168], ["Ga", 0.1667, 0.8333, 0.2168], ["Ga", 0.0, 0.0, 0.2168], ["Ga", 0.1667, 0.3333, 0.2168], ["Ga", 0.3333, 0.6667, 0.2168], ["Ga", 0.3333, 0.1667, 0.2168], ["Ga", 0.5, 0.5, 0.2168], ["Ga", 0.6667, 0.8333, 0.2168], ["Ga", 0.5, 0.0, 0.2168], ["Ga", 0.6667, 0.3333, 0.2168], ["Ga", 0.8333, 0.6667, 0.2168], ["Ga", 0.8333, 0.1667, 0.2168], ["N", 0.1667, 0.6667, 0.2302], ["N", 0.3333, 1.0, 0.2302], ["N", 0.1667, 0.1667, 0.2302], ["N", 0.3333, 0.5, 0.2302], ["N", 0.5, 0.8333, 0.2302], ["N", 0.5, 0.3333, 0.2302], ["N", 0.6667, 0.6667, 0.2302], ["N", 0.8333, 1.0, 0.2302], ["N", 0.6667, 0.1667, 0.2302], ["N", 0.8333, 0.5, 0.2302], ["N", 0.0, 0.8333, 0.2302], ["N", 1.0, 0.3333, 0.2302], ["H", 0.3333, 1.0, 0.2515], ["H", 0.1667, 0.1667, 0.2515], ["H", 0.3333, 0.5, 0.2515], ["H", 0.5, 0.8333, 0.2515], ["H", 0.6667, 0.6667, 0.2515], ["H", 0.6667, 0.1667, 0.2515], ["H", 0.8333, 0.5, 0.2515], ["H", 0.0, 0.8333, 0.2515], ["H", 1.0, 0.3333, 0.2515], ["N", 0.4946, 0.3176, 0.6639], ["Si", 0.0908, 0.4656, 0.7499], ["O", 0.1753, 0.5202, 0.8119], ["O", 0.8802, 0.6859, 0.6271], ["O", 0.7528, 0.8726, 0.8722], ["N", 0.2455, 0.0352, 0.8261], ["N", 0.6496, 0.2219, 0.8367], ["Al", 0.8038, 0.2001, 0.6729], ["O", 0.1785, 0.86, 0.7181], ["Al", 0.8769, 0.0453, 0.8797], ["O", 0.2542, 0.8694, 0.7819], ["O", 0.1702, 0.4485, 0.8645], ["O", 0.6409, 0.1781, 0.6577], ["O", 0.4392, 0.9606, 0.7442], ["O", 0.0234, 0.4789, 0.9627], ["Si", 0.406, 0.3245, 0.901], ["O", 0.97, 0.3551, 0.6699], ["O", 0.4843, 0.6285, 0.6523], ["O", 0.9278, 0.0437, 0.9158], ["O", 0.653, 0.9136, 0.7319], ["Si", 0.7494, 0.3878, 0.8236], ["N", 0.0726, 0.7171, 0.821], ["O", 0.7582, 0.5158, 0.841], ["Al", 0.499, 0.0023, 0.657], ["O", 0.1626, 0.3886, 0.6216], ["O", 0.3165, 0.1604, 0.6216], ["Si", 0.5655, 0.0445, 0.9353], ["O", 0.7617, 0.6222, 0.9636], ["O", 0.0103, 0.3442, 0.9153], ["O", 0.9858, 0.3084, 0.7608], ["O", 0.2827, 0.1078, 0.695], ["O", 0.7113, 0.3904, 0.791], ["O", 0.0661, 0.568, 0.7709], ["O", 0.8297, 0.1509, 0.863], ["O", 0.5251, 0.8258, 0.7798], ["Al", 0.937, 0.6223, 0.8488], ["O", 0.3196, 0.9132, 0.6697], ["Si", 0.8478, 0.0197, 0.6365], ["Al", 0.113, 0.6458, 0.9417], ["O", 0.5606, 0.9924, 0.9669], ["Al", 0.3562, 0.2842, 0.6892], ["O", 0.6595, 0.366, 0.62], ["O", 0.5617, 0.8971, 0.6714], ["O", 0.7488, 0.7922, 0.7673], ["Al", 0.2665, 0.9641, 0.9386], ["Al", 0.4411, 0.924, 0.781], ["O", 0.28, 0.1067, 0.7546], ["O", 0.1991, 0.805, 0.9615], ["Al", 0.3089, 0.5097, 0.6456], ["O", 0.2422, 0.2395, 0.904], ["Si", 0.0211, 0.3314, 0.9482], ["O", 0.6834, 0.0132, 0.9212], ["Al", 0.1072, 0.4903, 0.8931], ["O", 0.0702, 0.63, 0.6665], ["Si", 0.2119, 0.4297, 0.8338], ["O", 0.9239, 0.4514, 0.8223], ["Al", 0.6112, 0.078, 0.7332], ["O", 0.7107, 0.7982, 0.6826], ["O", 0.0416, 0.0594, 0.8691], ["O", 0.9774, 0.9901, 0.6247], ["Si", 0.81, 0.0212, 0.941], ["O", 0.8493, 0.061, 0.6703], ["O", 0.4137, 0.9757, 0.9223], ["O", 0.4745, 0.3347, 0.8322], ["O", 0.1636, 0.3458, 0.9614], ["O", 0.8417, 0.1798, 0.8095], ["O", 0.3884, 0.372, 0.7207], ["Al", 0.0165, 0.8592, 0.6375], ["O", 0.7224, 0.1445, 0.7632], ["Si", 0.6416, 0.3325, 0.6528], ["Al", 0.2694, 0.9517, 0.7472], ["O", 0.4858, 0.2363, 0.8909], ["O", 0.6231, 0.9544, 0.8324], ["O", 0.4929, 0.0951, 0.7945], ["Si", 0.0878, 0.5125, 0.6851], ["Si", 0.8829, 0.9029, 0.7862], ["O", 0.5236, 0.6171, 0.9654], ["Al", 0.9145, 0.5638, 0.6456], ["O", 0.8752, 0.6922, 0.8793], ["O", 0.0261, 0.8929, 0.7872], ["Si", 0.607, 0.7795, 0.657], ["N", 0.7556, 0.8694, 0.9602], ["Al", 0.4208, 0.2647, 0.7484], ["O", 0.5051, 0.3769, 0.9296], ["Al", 0.7108, 0.9454, 0.6968], ["Si", 0.3916, 0.4808, 0.7465], ["Si", 0.0633, 0.5697, 0.8054], ["O", 0.0657, 0.8909, 0.6713], ["O", 0.7848, 0.4445, 0.6675], ["O", 0.2764, 0.3258, 0.6609], ["Si", 0.6083, 0.7913, 0.7559], ["O", 0.6205, 0.6485, 0.8483], ["O", 0.3023, 0.097, 0.9625], ["Al", 0.6825, 0.8349, 0.8378], ["O", 0.3802, 0.5081, 0.8295], ["Al", 0.1487, 0.1195, 0.8393], ["O", 0.9682, 0.648, 0.9294], ["O", 0.152, 0.2654, 0.8265], ["O", 0.9155, 0.0529, 0.7725], ["Al", 0.9983, 0.3462, 0.6327], ["N", 0.8839, 0.173, 0.9606], ["O", 0.6728, 0.679, 0.916], ["O", 0.634, 0.2171, 0.9358], ["Al", 0.4541, 0.1658, 0.8268], ["O", 0.2918, 0.6608, 0.6249], ["N", 0.8646, 0.1707, 0.6236], ["Si", 0.6023, 0.3155, 0.916], ["O", 0.4576, 0.4524, 0.8789], ["O", 0.4177, 0.4359, 0.6183], ["O", 0.5107, 0.6409, 0.7413], ["Al", 0.2627, 0.7917, 0.6396], ["Al", 0.103, 0.0697, 0.9049], ["O", 0.4367, 0.9442, 0.6236], ["O", 0.746, 0.4421, 0.9046], ["O", 0.2061, 0.6199, 0.9169], ["Al", 0.6323, 0.2335, 0.7753], ["Si", 0.8927, 0.5839, 0.9012], ["O", 0.5679, 0.236, 0.7419], ["Si", 0.1495, 0.8833, 0.8063], ["O", 0.7192, 0.1218, 0.704], ["N", 0.6985, 0.8693, 0.6275], ["O", 0.988, 0.5518, 0.8786], ["Si", 0.381, 0.3049, 0.6386], ["O", 0.8315, 0.8867, 0.8179], ["O", 0.149, 0.8333, 0.6214], ["O", 0.2454, 0.4822, 0.7486], ["O", 0.4313, 0.4012, 0.7696], ["Si", 0.8735, 0.1712, 0.7774], ["Si", 0.6776, 0.6934, 0.9491], ["Si", 0.7297, 0.1234, 0.8365], ["O", 0.138, 0.948, 0.9166], ["O", 0.0525, 0.4928, 0.7181], ["Si", 0.49, 0.4775, 0.8454], ["Al", 0.7198, 0.7051, 0.8817], ["O", 0.9617, 0.4751, 0.6204], ["Si", 0.2051, 0.9429, 0.6894], ["O", 0.2345, 0.533, 0.6766]]}, "structure_after_r2scan": {"lattice_angstrom": [[9.567, 5.524, 0.0], [-9.567, 5.524, 0.0], [0.0, 0.0, 47.917]], "sites_fractional": [["Ga", 0.994, 0.4984, 0.5827], ["Ga", 0.1663, 0.8338, 0.5841], ["Ga", 0.9967, 0.0026, 0.5838], ["Ga", 0.1682, 0.3407, 0.585], ["Ga", 0.3272, 0.6677, 0.5877], ["Ga", 0.3299, 0.1642, 0.5847], ["Ga", 0.492, 0.4923, 0.5843], ["Ga", 0.6627, 0.8312, 0.5884], ["Ga", 0.4956, 0.9964, 0.5863], ["Ga", 0.662, 0.3307, 0.5844], ["Ga", 0.832, 0.6648, 0.5871], ["Ga", 0.8298, 0.1635, 0.5848], ["N", 0.1626, 0.6659, 0.5718], ["N", 0.3306, 0.999, 0.5715], ["N", 0.1631, 0.1697, 0.5724], ["N", 0.3318, 0.5062, 0.5716], ["N", 0.497, 0.8291, 0.5731], ["N", 0.4963, 0.3292, 0.5708], ["N", 0.6638, 0.6631, 0.5745], ["N", 0.8278, 0.9951, 0.5716], ["N", 0.663, 0.1638, 0.5724], ["N", 0.8281, 0.5009, 0.5715], ["N", 0.9967, 0.8339, 0.5727], ["N", 0.9971, 0.3326, 0.5711], ["Ga", 0.1673, 0.6667, 0.5312], ["Ga", 0.3338, 0.0002, 0.5312], ["Ga", 0.1664, 0.1676, 0.5314], ["Ga", 0.333, 0.5017, 0.5314], ["Ga", 0.4997, 0.8322, 0.5323], ["Ga", 0.4996, 0.3327, 0.5308], ["Ga", 0.6666, 0.6668, 0.5325], ["Ga", 0.8319, 0.999, 0.5313], ["Ga", 0.6659, 0.1659, 0.5316], ["Ga", 0.8323, 0.5005, 0.5311], ["Ga", 0.9993, 0.833, 0.5315], ["Ga", 0.9998, 0.3328, 0.5309], ["N", 0.0, 0.5, 0.518], ["N", 0.1667, 0.8333, 0.518], ["N", 0.0, 0.0, 0.518], ["N", 0.1667, 0.3333, 0.518], ["N", 0.3333, 0.6667, 0.518], ["N", 0.3333, 0.1667, 0.518], ["N", 0.5, 0.5, 0.518], ["N", 0.6667, 0.8333, 0.518], ["N", 0.5, 0.0, 0.518], ["N", 0.6667, 0.3333, 0.518], ["N", 0.8333, 0.6667, 0.518], ["N", 0.8333, 0.1667, 0.518], ["Ga", 0.0, 0.5, 0.4771], ["Ga", 0.1667, 0.8333, 0.4771], ["Ga", 0.0, 0.0, 0.4771], ["Ga", 0.1667, 0.3333, 0.4771], ["Ga", 0.3333, 0.6667, 0.4771], ["Ga", 0.3333, 0.1667, 0.4771], ["Ga", 0.5, 0.5, 0.4771], ["Ga", 0.6667, 0.8333, 0.4771], ["Ga", 0.5, 0.0, 0.4771], ["Ga", 0.6667, 0.3333, 0.4771], ["Ga", 0.8333, 0.6667, 0.4771], ["Ga", 0.8333, 0.1667, 0.4771], ["N", 0.1667, 0.6667, 0.4638], ["N", 0.3333, 1.0, 0.4638], ["N", 0.1667, 0.1667, 0.4638], ["N", 0.3333, 0.5, 0.4638], ["N", 0.5, 0.8333, 0.4638], ["N", 0.5, 0.3333, 0.4638], ["N", 0.6667, 0.6667, 0.4638], ["N", 0.8333, 1.0, 0.4638], ["N", 0.6667, 0.1667, 0.4638], ["N", 0.8333, 0.5, 0.4638], ["N", 0.0, 0.8333, 0.4638], ["N", 1.0, 0.3333, 0.4638], ["Ga", 0.1667, 0.6667, 0.4229], ["Ga", 0.3333, 1.0, 0.4229], ["Ga", 0.1667, 0.1667, 0.4229], ["Ga", 0.3333, 0.5, 0.4229], ["Ga", 0.5, 0.8333, 0.4229], ["Ga", 0.5, 0.3333, 0.4229], ["Ga", 0.6667, 0.6667, 0.4229], ["Ga", 0.8333, 1.0, 0.4229], ["Ga", 0.6667, 0.1667, 0.4229], ["Ga", 0.8333, 0.5, 0.4229], ["Ga", 0.0, 0.8333, 0.4229], ["Ga", 1.0, 0.3333, 0.4229], ["N", 0.0, 0.5, 0.4096], ["N", 0.1667, 0.8333, 0.4096], ["N", 0.0, 0.0, 0.4096], ["N", 0.1667, 0.3333, 0.4096], ["N", 0.3333, 0.6667, 0.4096], ["N", 0.3333, 0.1667, 0.4096], ["N", 0.5, 0.5, 0.4096], ["N", 0.6667, 0.8333, 0.4096], ["N", 0.5, 0.0, 0.4096], ["N", 0.6667, 0.3333, 0.4096], ["N", 0.8333, 0.6667, 0.4096], ["N", 0.8333, 0.1667, 0.4096], ["Ga", 0.0, 0.5, 0.3687], ["Ga", 0.1667, 0.8333, 0.3687], ["Ga", 0.0, 0.0, 0.3687], ["Ga", 0.1667, 0.3333, 0.3687], ["Ga", 0.3333, 0.6667, 0.3687], ["Ga", 0.3333, 0.1667, 0.3687], ["Ga", 0.5, 0.5, 0.3687], ["Ga", 0.6667, 0.8333, 0.3687], ["Ga", 0.5, 0.0, 0.3687], ["Ga", 0.6667, 0.3333, 0.3687], ["Ga", 0.8333, 0.6667, 0.3687], ["Ga", 0.8333, 0.1667, 0.3687], ["N", 0.1667, 0.6667, 0.3554], ["N", 0.3333, 1.0, 0.3554], ["N", 0.1667, 0.1667, 0.3554], ["N", 0.3333, 0.5, 0.3554], ["N", 0.5, 0.8333, 0.3554], ["N", 0.5, 0.3333, 0.3554], ["N", 0.6667, 0.6667, 0.3554], ["N", 0.8333, 1.0, 0.3554], ["N", 0.6667, 0.1667, 0.3554], ["N", 0.8333, 0.5, 0.3554], ["N", 0.0, 0.8333, 0.3554], ["N", 1.0, 0.3333, 0.3554], ["H", 0.3333, 1.0, 0.3341], ["H", 0.1667, 0.1667, 0.3341], ["H", 0.3333, 0.5, 0.3341], ["H", 0.5, 0.8333, 0.3341], ["H", 0.6667, 0.6667, 0.3341], ["H", 0.6667, 0.1667, 0.3341], ["H", 0.8333, 0.5, 0.3341], ["H", 0.0, 0.8333, 0.3341], ["H", 1.0, 0.3333, 0.3341], ["Ga", 0.005, 0.4958, 0.0011], ["Ga", 0.1769, 0.8359, 0.9984], ["Ga", 0.9935, 0.9976, 0.0023], ["Ga", 0.1695, 0.3331, 0.9993], ["Ga", 0.3402, 0.6666, 0.005], ["Ga", 0.3324, 0.1596, 0.9969], ["Ga", 0.511, 0.5192, 0.9975], ["Ga", 0.6741, 0.8381, 0.9972], ["Ga", 0.5049, 0.0003, 0.0016], ["Ga", 0.6683, 0.3357, 0.004], ["Ga", 0.8303, 0.6657, 0.9992], ["Ga", 0.8404, 0.1686, 0.999], ["N", 0.1704, 0.6662, 0.0135], ["N", 0.3385, 0.9987, 0.0142], ["N", 0.1673, 0.1639, 0.0121], ["N", 0.3368, 0.4981, 0.0135], ["N", 0.5061, 0.832, 0.014], ["N", 0.4997, 0.3384, 0.01], ["N", 0.6741, 0.6745, 0.0153], ["N", 0.8337, 0.0034, 0.015], ["N", 0.6734, 0.1724, 0.0136], ["N", 0.8387, 0.5016, 0.0127], ["N", 0.0046, 0.8329, 0.011], ["N", 0.0042, 0.333, 0.0148], ["Ga", 0.1667, 0.667, 0.0544], ["Ga", 0.3338, 0.9998, 0.0541], ["Ga", 0.1669, 0.1666, 0.0534], ["Ga", 0.3338, 0.4986, 0.0543], ["Ga", 0.5025, 0.8337, 0.0545], ["Ga", 0.4983, 0.3344, 0.0531], ["Ga", 0.6672, 0.6683, 0.0543], ["Ga", 0.8323, 1.0, 0.0546], ["Ga", 0.6685, 0.167, 0.0544], ["Ga", 0.8348, 0.5014, 0.0542], ["Ga", 0.0003, 0.8328, 0.0534], ["Ga", 0.0002, 0.3324, 0.0543], ["N", 0.0, 0.5, 0.0676], ["N", 0.1667, 0.8333, 0.0676], ["N", 0.0, 0.0, 0.0676], ["N", 0.1667, 0.3333, 0.0676], ["N", 0.3333, 0.6667, 0.0676], ["N", 0.3333, 0.1667, 0.0676], ["N", 0.5, 0.5, 0.0676], ["N", 0.6667, 0.8333, 0.0676], ["N", 0.5, 0.0, 0.0676], ["N", 0.6667, 0.3333, 0.0676], ["N", 0.8333, 0.6667, 0.0676], ["N", 0.8333, 0.1667, 0.0676], ["Ga", 0.0, 0.5, 0.1084], ["Ga", 0.1667, 0.8333, 0.1084], ["Ga", 0.0, 0.0, 0.1084], ["Ga", 0.1667, 0.3333, 0.1084], ["Ga", 0.3333, 0.6667, 0.1084], ["Ga", 0.3333, 0.1667, 0.1084], ["Ga", 0.5, 0.5, 0.1084], ["Ga", 0.6667, 0.8333, 0.1084], ["Ga", 0.5, 0.0, 0.1084], ["Ga", 0.6667, 0.3333, 0.1084], ["Ga", 0.8333, 0.6667, 0.1084], ["Ga", 0.8333, 0.1667, 0.1084], ["N", 0.1667, 0.6667, 0.1218], ["N", 0.3333, 1.0, 0.1218], ["N", 0.1667, 0.1667, 0.1218], ["N", 0.3333, 0.5, 0.1218], ["N", 0.5, 0.8333, 0.1218], ["N", 0.5, 0.3333, 0.1218], ["N", 0.6667, 0.6667, 0.1218], ["N", 0.8333, 1.0, 0.1218], ["N", 0.6667, 0.1667, 0.1218], ["N", 0.8333, 0.5, 0.1218], ["N", 0.0, 0.8333, 0.1218], ["N", 1.0, 0.3333, 0.1218], ["Ga", 0.1667, 0.6667, 0.1626], ["Ga", 0.3333, 1.0, 0.1626], ["Ga", 0.1667, 0.1667, 0.1626], ["Ga", 0.3333, 0.5, 0.1626], ["Ga", 0.5, 0.8333, 0.1626], ["Ga", 0.5, 0.3333, 0.1626], ["Ga", 0.6667, 0.6667, 0.1626], ["Ga", 0.8333, 1.0, 0.1626], ["Ga", 0.6667, 0.1667, 0.1626], ["Ga", 0.8333, 0.5, 0.1626], ["Ga", 0.0, 0.8333, 0.1626], ["Ga", 1.0, 0.3333, 0.1626], ["N", 0.0, 0.5, 0.176], ["N", 0.1667, 0.8333, 0.176], ["N", 0.0, 0.0, 0.176], ["N", 0.1667, 0.3333, 0.176], ["N", 0.3333, 0.6667, 0.176], ["N", 0.3333, 0.1667, 0.176], ["N", 0.5, 0.5, 0.176], ["N", 0.6667, 0.8333, 0.176], ["N", 0.5, 0.0, 0.176], ["N", 0.6667, 0.3333, 0.176], ["N", 0.8333, 0.6667, 0.176], ["N", 0.8333, 0.1667, 0.176], ["Ga", 0.0, 0.5, 0.2168], ["Ga", 0.1667, 0.8333, 0.2168], ["Ga", 0.0, 0.0, 0.2168], ["Ga", 0.1667, 0.3333, 0.2168], ["Ga", 0.3333, 0.6667, 0.2168], ["Ga", 0.3333, 0.1667, 0.2168], ["Ga", 0.5, 0.5, 0.2168], ["Ga", 0.6667, 0.8333, 0.2168], ["Ga", 0.5, 0.0, 0.2168], ["Ga", 0.6667, 0.3333, 0.2168], ["Ga", 0.8333, 0.6667, 0.2168], ["Ga", 0.8333, 0.1667, 0.2168], ["N", 0.1667, 0.6667, 0.2302], ["N", 0.3333, 1.0, 0.2302], ["N", 0.1667, 0.1667, 0.2302], ["N", 0.3333, 0.5, 0.2302], ["N", 0.5, 0.8333, 0.2302], ["N", 0.5, 0.3333, 0.2302], ["N", 0.6667, 0.6667, 0.2302], ["N", 0.8333, 1.0, 0.2302], ["N", 0.6667, 0.1667, 0.2302], ["N", 0.8333, 0.5, 0.2302], ["N", 0.0, 0.8333, 0.2302], ["N", 1.0, 0.3333, 0.2302], ["H", 0.3333, 1.0, 0.2515], ["H", 0.1667, 0.1667, 0.2515], ["H", 0.3333, 0.5, 0.2515], ["H", 0.5, 0.8333, 0.2515], ["H", 0.6667, 0.6667, 0.2515], ["H", 0.6667, 0.1667, 0.2515], ["H", 0.8333, 0.5, 0.2515], ["H", 0.0, 0.8333, 0.2515], ["H", 1.0, 0.3333, 0.2515], ["N", 0.4934, 0.3111, 0.6652], ["Si", 0.0739, 0.4617, 0.7507], ["O", 0.1743, 0.5205, 0.8114], ["O", 0.8752, 0.6777, 0.6271], ["O", 0.761, 0.877, 0.8737], ["N", 0.2485, 0.0359, 0.8271], ["N", 0.6453, 0.221, 0.8395], ["Al", 0.8, 0.1836, 0.6757], ["O", 0.1834, 0.8498, 0.7184], ["Al", 0.8862, 0.0511, 0.8798], ["O", 0.2527, 0.866, 0.783], ["O", 0.1635, 0.4448, 0.8642], ["O", 0.6372, 0.1657, 0.6625], ["O", 0.4436, 0.9619, 0.746], ["O", 0.0271, 0.4814, 0.9628], ["Si", 0.4065, 0.3294, 0.9047], ["O", 0.9627, 0.3421, 0.6707], ["O", 0.478, 0.6208, 0.6535], ["O", 0.9341, 0.047, 0.9163], ["O", 0.6481, 0.8843, 0.7322], ["Si", 0.7465, 0.3825, 0.8248], ["N", 0.072, 0.7167, 0.8223], ["O", 0.7539, 0.5131, 0.8412], ["Al", 0.4942, 0.9862, 0.6571], ["O", 0.16, 0.3823, 0.6228], ["O", 0.3126, 0.1577, 0.6225], ["Si", 0.57, 0.0463, 0.9365], ["O", 0.7615, 0.6213, 0.9642], ["O", 0.0122, 0.3442, 0.9158], ["O", 0.9777, 0.3039, 0.7622], ["O", 0.2798, 0.098, 0.6943], ["O", 0.7109, 0.3794, 0.7922], ["O", 0.0513, 0.5638, 0.7718], ["O", 0.8297, 0.1511, 0.8641], ["O", 0.5269, 0.8264, 0.7807], ["Al", 0.9336, 0.6145, 0.8491], ["O", 0.3139, 0.8943, 0.6698], ["Si", 0.8455, 0.0107, 0.6363], ["Al", 0.1161, 0.6471, 0.9415], ["O", 0.5622, 0.9879, 0.9676], ["Al", 0.3561, 0.2771, 0.6911], ["O", 0.6634, 0.349, 0.622], ["O", 0.5645, 0.8872, 0.6722], ["O", 0.7449, 0.7794, 0.7701], ["Al", 0.2716, 0.9653, 0.9382], ["Al", 0.4395, 0.9233, 0.7835], ["O", 0.2509, 0.0844, 0.7545], ["O", 0.2028, 0.806, 0.9614], ["Al", 0.3037, 0.5001, 0.6474], ["O", 0.2435, 0.2445, 0.9091], ["Si", 0.0271, 0.3352, 0.9485], ["O", 0.6902, 0.0194, 0.9224], ["Al", 0.1054, 0.4885, 0.893], ["O", 0.0611, 0.6183, 0.6661], ["Si", 0.2103, 0.4301, 0.8337], ["O", 0.9236, 0.4524, 0.8244], ["Al", 0.6168, 0.0297, 0.7357], ["O", 0.713, 0.7838, 0.6815], ["O", 0.0538, 0.0713, 0.8698], ["O", 0.9763, 0.9815, 0.625], ["Si", 0.8183, 0.0261, 0.9414], ["O", 0.85, 0.0497, 0.6701], ["O", 0.4198, 0.976, 0.9227], ["O", 0.466, 0.3313, 0.8353], ["O", 0.1707, 0.3536, 0.9619], ["O", 0.8313, 0.1755, 0.8108], ["O", 0.3619, 0.3593, 0.7226], ["Al", 0.0136, 0.8501, 0.6381], ["O", 0.7136, 0.1401, 0.7633], ["Si", 0.638, 0.3176, 0.6551], ["Al", 0.2682, 0.9441, 0.7478], ["O", 0.4829, 0.2376, 0.895], ["O", 0.6153, 0.9519, 0.8352], ["O", 0.4914, 0.0941, 0.796], ["Si", 0.0748, 0.4988, 0.6862], ["Si", 0.877, 0.8996, 0.7884], ["O", 0.5304, 0.63, 0.9667], ["Al", 0.8985, 0.5484, 0.6451], ["O", 0.8741, 0.6883, 0.8801], ["O", 0.0213, 0.8931, 0.7903], ["Si", 0.606, 0.7694, 0.6569], ["N", 0.7687, 0.8754, 0.9611], ["Al", 0.3838, 0.2503, 0.7523], ["O", 0.5097, 0.3852, 0.9329], ["Al", 0.7157, 0.928, 0.6969], ["Si", 0.3648, 0.4671, 0.7483], ["Si", 0.0603, 0.5697, 0.8064], ["O", 0.0632, 0.8758, 0.672], ["O", 0.781, 0.4359, 0.6692], ["O", 0.2796, 0.3254, 0.6625], ["Si", 0.6022, 0.7714, 0.7589], ["O", 0.6175, 0.6487, 0.851], ["O", 0.3075, 0.097, 0.9624], ["Al", 0.6778, 0.8354, 0.8404], ["O", 0.3798, 0.5116, 0.8317], ["Al", 0.1578, 0.1266, 0.8392], ["O", 0.9705, 0.6498, 0.93], ["O", 0.1522, 0.2669, 0.8258], ["O", 0.9, 0.0447, 0.7734], ["Al", 0.9932, 0.3357, 0.6334], ["N", 0.8927, 0.1761, 0.9615], ["O", 0.6744, 0.6813, 0.9168], ["O", 0.6322, 0.2184, 0.9393], ["Al", 0.4542, 0.165, 0.8284], ["O", 0.2884, 0.6571, 0.6263], ["N", 0.8627, 0.1612, 0.6234], ["Si", 0.6023, 0.3184, 0.9193], ["O", 0.4527, 0.4523, 0.8816], ["O", 0.4213, 0.432, 0.6192], ["O", 0.5003, 0.6211, 0.7456], ["Al", 0.2219, 0.7479, 0.6455], ["Al", 0.1092, 0.0741, 0.9058], ["O", 0.461, 0.9636, 0.6226], ["O", 0.7463, 0.4409, 0.9071], ["O", 0.2066, 0.6198, 0.9164], ["Al", 0.6168, 0.2312, 0.7735], ["Si", 0.8923, 0.5819, 0.9021], ["O", 0.5392, 0.2542, 0.7449], ["Si", 0.149, 0.8836, 0.8078], ["O", 0.7275, 0.0997, 0.707], ["N", 0.6977, 0.8588, 0.6274], ["O", 0.9836, 0.5457, 0.8796], ["Si", 0.3817, 0.3015, 0.64], ["O", 0.8229, 0.8874, 0.8196], ["O", 0.1459, 0.8208, 0.6228], ["O", 0.2311, 0.4894, 0.7474], ["O", 0.3758, 0.3772, 0.7732], ["Si", 0.8632, 0.1672, 0.7788], ["Si", 0.683, 0.6981, 0.9497], ["Si", 0.7235, 0.1217, 0.8386], ["O", 0.1429, 0.9495, 0.9164], ["O", 0.0311, 0.4822, 0.7185], ["Si", 0.486, 0.4771, 0.8481], ["Al", 0.7245, 0.7088, 0.8828], ["O", 0.9592, 0.4669, 0.621], ["Si", 0.2049, 0.9333, 0.6899], ["O", 0.2246, 0.5283, 0.6775]]}, "definitions": "The barrier for holes is the channel's valence edge less the insulator's, and that for electrons is the insulator's conduction edge less the channel's. By our own rule, the glass's valence edge passes over one filled level for every 20 anions, which in oxides usually puts it 0.2 to 0.7 eV under the highest, and with nitrogen can put it further. Its conduction edge passes over up to as many empty levels that are spread over fewer than ten atoms.", "run_times": ["r²SCAN and HSE06 on the channel's crystal (4 atoms): 11 s on 16 vCPUs (Intel Xeon).", "melt, quench and vibrations of the glass with PET-MAD, 6 runs (123 atoms): 2,632 to 2,763 s each on 4 vCPUs (AMD EPYC).", "r²SCAN relaxation of the glass in the DFT code, 6 runs (123 atoms): 181 to 323 s each on 16 vCPUs (AMD EPYC, Intel Xeon).", "levels of the glass in the DFT code, once with HSE06 and twice with dielectric-dependent PBE0, 6 runs (123 atoms): 155 to 327 s each on 16 vCPUs (AMD EPYC).", "melt and quench of the insulator on the channel with PET-MAD, 10 runs (305 atoms): 1,427 to 2,231 s each on 16 vCPUs (AMD EPYC).", "r²SCAN relaxation of the stack in the DFT code, 10 runs (395 atoms): 402 to 655 s each on 16 vCPUs (AMD EPYC, Intel Xeon)."]}